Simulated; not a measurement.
{"formula": "Ca2PmTaO6", "space_group": "Pc", "property": "relaxed structure and formation energy", "method": {"name": "r²SCAN", "program": "our DFT code", "known_error": "On compounds of trivalent lanthanides with 4f in the core in our tests, it missed measured volumes by 1.5% and five formation enthalpies by 0.1 eV per atom on average. Its competing phases and elements may have used any of our builds. Put on one zero, their energies agreed within 0.13 meV per atom in nine of ten, but about one magnetic run in fifty ended in another state."}, "notes": ["A learned potential took the relaxation's first steps, and DFT finished it. No distortion of lower symmetry was looked for, except any that an order of spins or orbitals brings, so the crystal may be unstable against one.", "The values with spin–orbit coupling rest on a further run, with no atom moved. All the others leave it out. In our tests on six compounds, our DFT code and VASP differed by 0.01 eV per atom on average in the coupling's effect on the formation energy.", "The hull is built from a list of measured and predicted phases of these elements, in the same method. Most of those were relaxed by a learned potential and then loosely by DFT, which in a few left the potential's cell as it was.", "The density takes Pm's mass number as 145.", "A label such as Ca1 counts that element's sites, in the structure's order.", "Our list of phases has no other structure of this formula, so none was compared.", "Pm is calculated as trivalent, with its 4f electrons held in the core, so their moment and levels are left out. Its PAW file is pslibrary's, regenerated with an added f projector that was set by agreement with VASP.", "Holding 4f in the core leaves false steps in formation energy from one lanthanide to the next. In our tests against measurement, and relative to La₂O₃, the sesquioxides in plain r²SCAN are bound too weakly by 0.4 eV for each Pr, 0.25 for Nd and 0.1 for Sm, and too strongly by up to 0.1 for Tb to Er and 0.2 for Tm. Gd's and Lu's, with 4f in the valence, are 0.15 and 0.2 too weak on that scale. The steps are smaller in alloys. The energy above the hull mostly cancels these steps. A frozen 4f shell overstates the lanthanides' contraction. In our r²SCAN tests against measured cells, insulators' volumes were typically 2% too large with Pr or Nd and 1 to 2% too small with Dy to Tm, against 0.5% too large with Y, La or Lu.", "Promethium has no stable isotope, so this crystal is radioactive.", "The gap in r²SCAN is usually too narrow, but the 4f levels that are left out, above all Pr's and Tb's, can really lie inside a wide gap, and make the real one narrower still.", "Its values with spin–orbit coupling are our DFT code's without it, plus the changes that VASP finds in r²SCAN, since our DFT code can't add it with our PAW files that hold 4f electrons in the core."], "values": {"formation_energy_eV_per_atom": -3.435, "energy_above_hull_meV_per_atom": 0, "band_gap_eV": 4.89, "gap_is_direct": false, "least_direct_gap_eV": 5.0, "density_g_per_cm3": 6.25, "volume_Å3_per_atom": 13.33, "magnetic_order_without_4f_moments": "none", "formation_energy_with_spin_orbit_eV_per_atom": -3.425, "band_gap_with_spin_orbit_eV": 4.8, "least_direct_gap_with_spin_orbit_eV": 4.89, "dimensions_of_bonding": 3, "is_polar": true, "nearest_neighbours_Å": {"Ta–O": 1.98, "Ca–O": 2.25, "Pm–O": 2.31}, "neighbours": {"Ca1": "8 O at 2.31 to 3.00 Å [1 more O at 3.44 Å]", "Ca2": "6 O at 2.25 to 2.33 Å [CaO₆ octahedron, angles 84 to 95°]", "Pm": "8 O at 2.31 to 3.04 Å [1 more O at 3.47 Å]", "Ta": "6 O at 1.98 to 2.02 Å [TaO₆ octahedron]", "O1": "1 Ta at 1.98 Å, 3 Ca (1 at 2.25, 1 at 2.74 and 1 at 2.83 Å) and 1 Pm at 2.33 Å", "O2": "1 Ta at 1.98 Å, 2 Ca at 2.30 and 2.36 Å and 2 Pm at 2.68 and 2.81 Å", "O3": "1 Ta at 2.00 Å, 3 Ca (1 at 2.31, 1 at 2.66 and 1 at 3.00 Å) and 1 Pm at 2.34 Å", "O4 and O5": "1 Ta at 1.99 to 2.01 Å, 2 Ca at 2.31 to 2.42 Å and 1 Pm at 2.31 to 2.38 Å", "O6": "1 Ta at 2.02 Å, 2 Ca at 2.32 and 2.37 Å and 2 Pm at 2.54 and 3.04 Å"}, "shortest_distances_of_other_pairs_Å": {"Ca–Ca": 3.27, "Ca–Pm": 3.27, "Pm–Ta": 3.32, "Ca–Ta": 3.33}, "lowest_mixture_of_other_formulas": [{"formula": "Ca4Ta2O9", "space_group": "P2_1/c", "share_of_atoms": 0.5, "formation_energy_eV_per_atom": -3.342, "structure_is_from": "the Materials Project"}, {"formula": "Pm3TaO7", "space_group": "C222_1", "share_of_atoms": 0.367, "formation_energy_eV_per_atom": -3.62, "structure_is_by_analogy": true}, {"formula": "CaO", "space_group": "Fm-3m", "share_of_atoms": 0.133, "formation_energy_eV_per_atom": -3.219, "structure_is_from": "the Materials Project"}], "energy_above_that_mixture_meV_per_atom": -8}, "structure": {"cell": {"a": 5.591, "b": 5.885, "c": 9.813, "beta": 124.34}, "sites": [["Ca", "2a", 0, 0.1964, 0], ["Ca", "2a", 0.229, 0.2443, 0.7453], ["Pm", "2a", 0.4557, 0.3133, 0.4894], ["Ta", "2a", 0.7288, 0.2459, 0.2442], ["O", "2a", 0.0791, 0.0754, 0.3016], ["O", "2a", 0.3909, 0.4305, 0.1923], ["O", "2a", 0.4914, 0.0374, 0.6719], ["O", "2a", 0.6191, 0.3053, 0.016], ["O", "2a", 0.833, 0.1913, 0.4738], ["O", "2a", 0.9797, 0.4732, 0.8186]], "relaxed_in": "r²SCAN", "before_relaxation": {"source": "a guess, made by putting other elements into another crystal's structure, and relaxing or resizing it with learned potentials", "space_group": "Pc", "cell": {"a": 5.589, "b": 5.877, "c": 9.838, "beta": 124.35}, "sites": [["Ca", "2a", 0, 0.1993, 0], ["Ca", "2a", 0.2312, 0.2435, 0.7454], ["Pm", "2a", 0.4569, 0.3123, 0.4889], ["Ta", "2a", 0.7312, 0.2462, 0.2448], ["O", "2a", 0.0827, 0.0761, 0.3025], ["O", "2a", 0.3935, 0.4313, 0.1924], ["O", "2a", 0.4957, 0.0394, 0.6717], ["O", "2a", 0.6218, 0.308, 0.017], ["O", "2a", 0.8322, 0.1898, 0.4735], ["O", "2a", 0.9852, 0.474, 0.821]]}}, "notes_on_the_results": {"notes": ["Through its 8 O, Ca1 shares faces with 1 Ca and 1 Ta, edges with 2 Ca, 4 Pm and 2 Ta, and corners with 5 Ca, 2 Pm and 1 Ta. Through its 6 O, Ca2 shares faces with 1 Ca and 1 Pm, edges with 2 Ca and 2 Pm, and corners with 1 Ca (Ca–O–Ca 111°), 1 Pm and 6 Ta. Through its 8 O, Pm shares faces with 1 Ca and 1 Ta, edges with 6 Ca and 2 Ta, and corners with 3 Ca, 4 Pm and 1 Ta. Through its 6 O, Ta shares faces with 1 Ca and 1 Pm, edges with 2 Ca and 2 Pm, and corners with 7 Ca and 1 Pm.", "The formation energy is relative to fcc Ca, double hcp Pm, bcc Ta and O₂ molecules.", "The relaxed crystal is itself among the listed phases, one built by analogy with a form of Ca₂NdTaO₆.", "No moments survive from a start with parallel spins.", "The band gap is indirect, from a point near k = (0.06, 0.43, 0.21) to Γ. The least direct gap lies at Γ. Here k is in the reciprocal axes of the conventional cell.", "In VASP's r²SCAN, the gap with spin–orbit coupling is 4.80 eV, against 4.89 eV without it."]}, "run_times": {"relaxation_and_ground_state": ["The learned potential PET-OMat, first guess at the structure, which DFT may not use (20 atoms): 7 s on 4 vCPUs (Intel Xeon).", "Our DFT code, r²SCAN single point (20 atoms, 36 k-points, spin-polarised): 47 s on 4 vCPUs (Intel Xeon).", "Our DFT code, r²SCAN single point (20 atoms, 150 k-points): 21 s on 16 vCPUs (Intel Xeon).", "Our DFT code, r²SCAN relaxation (20 atoms, 36 k-points, 6 steps): 14 s on 16 vCPUs (Intel Xeon).", "Our DFT code, r²SCAN single point with band energies, 2 runs (20 atoms, 36 k-points): 19 s (bands at 65 k-points) and 23 s (bands at 97 k-points) on 16 vCPUs (Intel Xeon).", "Our DFT code, r²SCAN single point with band energies (20 atoms, 36 k-points, bands at 20 k-points): 35 s on 4 vCPUs (Intel Xeon)."]}}